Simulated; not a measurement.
{"material": "amorphous B₀.₉P₀.₁O₁.₆ on Ge₇Sn", "family": "amorphous insulators on silicon, germanium and other cubic channels", "design": {"channel": "Ge7Sn", "host": "B", "guest": "P", "share": 0.1, "nitrogen": 0}, "what": "one periodic stack of amorphous B₀.₉P₀.₁O₁.₆ and Ge₇Sn(001), with two interfaces", "formula": "Sn12B56Ge76O115P6", "method": "A stack is periodic, with two abrupt interfaces on Ge₇Sn(001), and has no native oxide, interlayer, hydrogen or fixed charge. The insulator has just enough extra anions to take the electrons of the faces' cut bonds. The channel is an unstrained, ordered cell of eight atoms, and not a random alloy. The insulator was melted and quenched between the faces by the learned potential PET-MAD, with every mass set to 25 u, under restraints that keep the channel whole, its back bonds free of anions, the anions apart and the film unpolarised. Then r²SCAN relaxed it for up to about eight steps at one k-point, with the channel's inner planes held, and lined up the two sides by the potentials at their atoms. The insulator's edges are medians over 5 cells of the glass alone, which PET-MAD quenched and r²SCAN relaxed. They are from PBE0 with 1/ε∞ of exact exchange, in one snapshot of PET-MAD's zero-point and 300 K vibrations. The channel's edges are HSE06's at r²SCAN's lattice, with the valence edge raised as spin–orbit coupling raises r²SCAN's. The code is our DFT code, but for the channel's lattice and spin–orbit shift and the glass's ε∞, which are VASP's.", "check_against_measurements": {"summary": "This method failed its check, against internal photoemission from one group on 12 channels and photoemission from seven groups on silicon. Between channels, a change in the insulator's conduction edge over the channel's valence edge was 0.68 eV off (root mean square), where 0.5 was allowed and predicting no change gives 0.70. A change of insulator was 0.69 eV off for electrons, against 0.64, and 0.87 for holes, against 0.92. Without silica, both were about twice as far off as predicting no change. Against internal photoemission, the conduction edges of insulators other than silica lay 0.5 eV too low on silicon, on average, and 0.5 eV too high on germanium. Barriers for holes were 0.7 eV too high on average, and Al₂O₃'s and HfO₂'s on silicon 0.9 to 2.3 eV too high. Nine of the alloy channels weren't compared, SiGe among them. The channel's gap, which the barrier for electrons subtracts, is unchecked, as are the density, the permittivity and the bonds.", "properties": {}}, "caveats": ["The potential feels no long-range field, and it sets where the ions near the interface end up, and so the interface's dipole. Melting eight pairs again in r²SCAN moved their mean barriers by up to 0.7 eV, and the standard errors leave that out.", "A stack has a gap if r²SCAN gives it over 0.3 eV at its one k-point. The others are averaged in, and the mean is unsound if they are the majority.", "By our own rule, a cell is partly crystallised if its cations' strongest Bragg peak is over half a perfect crystal's. Glassy ones have 0.15 to 0.4 of it, and some lie between.", "The hybrid's gaps of these glasses can miss those of real films by about 2 eV either way. Silica's is 9.9 eV against a measured 8.9 (Afanas'ev and Stesmans, 2000)."], "caution": "Some of these results are doubtful; see the notes after them.", "this_stack": {"electron_barrier_ev": 2.443, "hole_barrier_ev": 8.05, "r2scan_gap_at_one_k_point_ev": 0.606}, "mean_of_all_stacks": {"electron_barrier_ev": 4.741, "hole_barrier_ev": 5.752, "percent_with_a_gap": 70.0}, "partly_crystallised": false, "strongest_bragg_peak_of_the_cations": 0.181, "mean_atom_of_the_channel_faces": {"bonds_to_insulator_anions": 2.062, "bonds_to_insulator_cations": 0.0, "bonds_along_the_face": 0.0, "share_with_under_four_bonds": 0.0}, "largest_force_left_ev_angstrom": 0.142, "quench_ps": 13.8, "structure_from_learned_potential": {"lattice_angstrom": [[11.592, 0.0, 0.0], [0.0, 11.592, 0.0], [0.0, 0.0, 35.897]], "sites_fractional": [["Ge", 0.9923, 0.9681, 0.4071], ["Ge", 0.2788, 0.2761, 0.4072], ["Ge", 0.9565, 0.4445, 0.4099], ["Ge", 0.2411, 0.7574, 0.408], ["Ge", 0.5547, 0.0333, 0.4082], ["Ge", 0.7443, 0.2518, 0.4009], ["Ge", 0.4849, 0.4733, 0.4051], ["Ge", 0.7756, 0.7841, 0.4073], ["Ge", 0.1228, 0.3739, 0.3683], ["Sn", 0.3836, 0.1182, 0.3675], ["Ge", 0.1208, 0.8658, 0.3637], ["Sn", 0.3775, 0.6313, 0.3678], ["Ge", 0.618, 0.3708, 0.3623], ["Sn", 0.8866, 0.1219, 0.3657], ["Ge", 0.6399, 0.8874, 0.3642], ["Sn", 0.8749, 0.6174, 0.3685], ["Ge", 0.0104, 0.2548, 0.3238], ["Ge", 0.245, 0.9946, 0.3252], ["Ge", 0.9998, 0.7462, 0.3234], ["Ge", 0.2452, 0.4998, 0.3253], ["Ge", 0.4994, 0.2489, 0.3221], ["Ge", 0.7546, 0.0018, 0.3218], ["Ge", 0.5088, 0.7589, 0.3252], ["Ge", 0.7429, 0.4973, 0.3241], ["Ge", 0.125, 0.125, 0.2839], ["Ge", 0.375, 0.375, 0.2839], ["Ge", 0.125, 0.625, 0.2839], ["Ge", 0.375, 0.875, 0.2839], ["Ge", 0.625, 0.125, 0.2839], ["Ge", 0.875, 0.375, 0.2839], ["Ge", 0.625, 0.625, 0.2839], ["Ge", 0.875, 0.875, 0.2839], ["Ge", 0.0041, 0.9959, 0.2449], ["Ge", 0.2459, 0.2541, 0.2449], ["Ge", 0.0041, 0.4959, 0.2449], ["Ge", 0.2459, 0.7541, 0.2449], ["Ge", 0.5041, 0.9959, 0.2449], ["Ge", 0.7459, 0.2541, 0.2449], ["Ge", 0.5041, 0.4959, 0.2449], ["Ge", 0.7459, 0.7541, 0.2449], ["Ge", 0.125, 0.375, 0.2032], ["Sn", 0.375, 0.125, 0.2032], ["Ge", 0.125, 0.875, 0.2032], ["Sn", 0.375, 0.625, 0.2032], ["Ge", 0.625, 0.375, 0.2032], ["Sn", 0.875, 0.125, 0.2032], ["Ge", 0.625, 0.875, 0.2032], ["Sn", 0.875, 0.625, 0.2032], ["Ge", 0.0041, 0.2541, 0.1615], ["Ge", 0.2459, 0.9959, 0.1615], ["Ge", 0.0041, 0.7541, 0.1615], ["Ge", 0.2459, 0.4959, 0.1615], ["Ge", 0.5041, 0.2541, 0.1615], ["Ge", 0.7459, 0.9959, 0.1615], ["Ge", 0.5041, 0.7541, 0.1615], ["Ge", 0.7459, 0.4959, 0.1615], ["Ge", 0.125, 0.125, 0.1224], ["Ge", 0.375, 0.375, 0.1224], ["Ge", 0.125, 0.625, 0.1224], ["Ge", 0.375, 0.875, 0.1224], ["Ge", 0.625, 0.125, 0.1224], ["Ge", 0.875, 0.375, 0.1224], ["Ge", 0.625, 0.625, 0.1224], ["Ge", 0.875, 0.875, 0.1224], ["Ge", 0.0017, 0.9971, 0.0827], ["Ge", 0.2555, 0.2508, 0.0821], ["Ge", 0.0049, 0.4945, 0.0831], ["Ge", 0.254, 0.7523, 0.0816], ["Ge", 0.5036, 0.9924, 0.0829], ["Ge", 0.7471, 0.2538, 0.0837], ["Ge", 0.4985, 0.5019, 0.0844], ["Ge", 0.7517, 0.7504, 0.0845], ["Ge", 0.1284, 0.372, 0.0421], ["Sn", 0.3869, 0.1262, 0.0386], ["Ge", 0.1341, 0.8843, 0.0427], ["Sn", 0.35, 0.5944, 0.0377], ["Ge", 0.6283, 0.3837, 0.0465], ["Sn", 0.8669, 0.1213, 0.0408], ["Ge", 0.6169, 0.8555, 0.0452], ["Sn", 0.8884, 0.6347, 0.0412], ["Ge", 0.0274, 0.2243, 0.0026], ["Ge", 0.2291, 0.0231, 0.9988], ["Ge", 0.0402, 0.7475, 0.0015], ["Ge", 0.1527, 0.5021, 0.9864], ["Ge", 0.5085, 0.2788, 0.0017], ["Ge", 0.731, 0.9788, 0.0048], ["Ge", 0.5262, 0.6999, 0.0055], ["Ge", 0.7402, 0.5106, 0.006], ["B", 0.0355, 0.1846, 0.7786], ["O", 0.3352, 0.9697, 0.5049], ["O", 0.2606, 0.1812, 0.6772], ["B", 0.4144, 0.8539, 0.7152], ["O", 0.968, 0.2628, 0.7959], ["O", 0.3084, 0.8973, 0.7258], ["O", 0.6583, 0.4385, 0.7443], ["O", 0.4321, 0.7083, 0.6525], ["O", 0.7705, 0.2734, 0.8094], ["O", 0.4779, 0.7609, 0.9628], ["O", 0.9669, 0.7536, 0.7529], ["O", 0.8387, 0.3544, 0.4249], ["B", 0.7312, 0.8507, 0.9092], ["O", 0.8363, 0.8838, 0.6057], ["O", 0.5021, 0.3267, 0.82], ["O", 0.3787, 0.2389, 0.8691], ["O", 0.4564, 0.7581, 0.7322], ["O", 0.291, 0.9588, 0.9576], ["B", 0.0454, 0.7251, 0.7263], ["O", 0.9548, 0.0302, 0.6305], ["B", 0.8905, 0.7949, 0.5881], ["B", 0.914, 0.5814, 0.7095], ["O", 0.8134, 0.4292, 0.9707], ["O", 0.7912, 0.5666, 0.6269], ["O", 0.3268, 0.8562, 0.4318], ["O", 0.8458, 0.7538, 0.5557], ["B", 0.6216, 0.1328, 0.947], ["O", 0.8419, 0.8696, 0.9202], ["O", 0.9722, 0.3001, 0.963], ["P", 0.8602, 0.322, 0.667], ["B", 0.6312, 0.8707, 0.8443], ["B", 0.5392, 0.7949, 0.5604], ["O", 0.085, 0.5798, 0.6226], ["O", 0.396, 0.3746, 0.9865], ["B", 0.7371, 0.7166, 0.5454], ["B", 0.6077, 0.5079, 0.7696], ["O", 0.5131, 0.8886, 0.845], ["O", 0.0964, 0.6308, 0.4945], ["B", 0.0898, 0.5989, 0.8296], ["B", 0.0005, 0.442, 0.8659], ["O", 0.4624, 0.894, 0.6272], ["B", 0.5418, 0.7731, 0.9317], ["B", 0.4132, 0.8815, 0.5124], ["O", 0.6803, 0.8427, 0.8112], ["B", 0.7691, 0.4179, 0.7313], ["B", 0.4444, 0.84, 0.4469], ["B", 0.3773, 0.4699, 0.6106], ["O", 0.9723, 0.3908, 0.6753], ["O", 0.2307, 0.0675, 0.6235], ["O", 0.8398, 0.8838, 0.9873], ["O", 0.9787, 0.211, 0.8804], ["O", 0.6195, 0.4892, 0.8081], ["O", 0.0049, 0.5486, 0.8504], ["P", 0.1213, 0.132, 0.4635], ["B", 0.4928, 0.6471, 0.73], ["O", 0.4327, 0.5021, 0.6421], ["O", 0.266, 0.5011, 0.603], ["B", 0.7648, 0.0198, 0.7636], ["O", 0.8529, 0.3668, 0.7548], ["O", 0.7668, 0.351, 0.6945], ["B", 0.2908, 0.1848, 0.8904], ["O", 0.4542, 0.8664, 0.5483], ["O", 0.2432, 0.0416, 0.5597], ["O", 0.8022, 0.9476, 0.6665], ["O", 0.0214, 0.2091, 0.4647], ["O", 0.9221, 0.5502, 0.5191], ["O", 0.5376, 0.4626, 0.8686], ["O", 0.1483, 0.1781, 0.7904], ["O", 0.1334, 0.3142, 0.7087], ["O", 0.6466, 0.0389, 0.9687], ["O", 0.7595, 0.0171, 0.7258], ["B", 0.8271, 0.5351, 0.5399], ["B", 0.0853, 0.2591, 0.8769], ["O", 0.5723, 0.5523, 0.4376], ["O", 0.6565, 0.7986, 0.9336], ["O", 0.4948, 0.0795, 0.6512], ["B", 0.2532, 0.1933, 0.7757], ["O", 0.7015, 0.8834, 0.8743], ["O", 0.2332, 0.19, 0.4465], ["O", 0.6714, 0.1335, 0.846], ["O", 0.8335, 0.9397, 0.7816], ["O", 0.591, 0.2941, 0.5492], ["O", 0.6334, 0.6034, 0.9867], ["O", 0.1293, 0.9653, 0.7442], ["B", 0.8648, 0.9521, 0.6345], ["O", 0.0199, 0.5038, 0.4503], ["O", 0.6964, 0.716, 0.4438], ["B", 0.0935, 0.3712, 0.6777], ["O", 0.1604, 0.6539, 0.9925], ["B", 0.795, 0.848, 0.8018], ["O", 0.063, 0.6838, 0.805], ["O", 0.4753, 0.5755, 0.7002], ["B", 0.8899, 0.8499, 0.9544], ["B", 0.8389, 0.9774, 0.7013], ["O", 0.993, 0.7936, 0.9567], ["O", 0.4321, 0.3991, 0.5853], ["O", 0.8866, 0.8735, 0.428], ["O", 0.6276, 0.118, 0.9091], ["O", 0.7041, 0.1009, 0.7821], ["O", 0.5469, 0.2443, 0.6181], ["B", 0.225, 0.239, 0.7082], ["O", 0.8841, 0.191, 0.6654], ["B", 0.5868, 0.6714, 0.4367], ["O", 0.9889, 0.1123, 0.7525], ["O", 0.447, 0.4456, 0.9269], ["O", 0.1484, 0.772, 0.7193], ["O", 0.3118, 0.8087, 0.8565], ["B", 0.6945, 0.1655, 0.8822], ["O", 0.1798, 0.19, 0.88], ["O", 0.5118, 0.9488, 0.4453], ["O", 0.403, 0.9541, 0.9011], ["B", 0.0243, 0.0112, 0.736], ["B", 0.1956, 0.8767, 0.73], ["B", 0.0465, 0.6494, 0.594], ["B", 0.4401, 0.4714, 0.8903], ["B", 0.859, 0.3012, 0.7854], ["O", 0.5422, 0.6019, 0.7615], ["O", 0.099, 0.3756, 0.8704], ["O", 0.4024, 0.1253, 0.5921], ["B", 0.4703, 0.7764, 0.6237], ["O", 0.5816, 0.2349, 0.9606], ["B", 0.3651, 0.4306, 0.9544], ["B", 0.0285, 0.6005, 0.5236], ["P", 0.552, 0.3349, 0.5851], ["O", 0.1667, 0.0898, 0.5025], ["O", 0.872, 0.763, 0.8112], ["O", 0.8212, 0.3476, 0.6263], ["O", 0.1679, 0.4205, 0.654], ["O", 0.3471, 0.189, 0.8014], ["B", 0.2542, 0.033, 0.5217], ["O", 0.896, 0.3989, 0.8763], ["O", 0.7796, 0.2403, 0.892], ["B", 0.4792, 0.1449, 0.6202], ["B", 0.2952, 0.0756, 0.591], ["O", 0.4798, 0.9223, 0.6929], ["B", 0.8834, 0.2824, 0.8822], ["O", 0.1403, 0.6614, 0.4304], ["O", 0.4864, 0.7565, 0.8977], ["O", 0.636, 0.4313, 0.6038], ["O", 0.6508, 0.1473, 0.4246], ["O", 0.9554, 0.9643, 0.709], ["O", 0.5195, 0.731, 0.5928], ["B", 0.4467, 0.597, 0.6641], ["B", 0.975, 0.1312, 0.6468], ["O", 0.0957, 0.0149, 0.4418], ["B", 0.4765, 0.9644, 0.6574], ["O", 0.283, 0.2151, 0.7404], ["P", 0.7673, 0.4615, 0.6059], ["P", 0.4182, 0.8479, 0.8737], ["O", 0.0792, 0.1838, 0.6487], ["O", 0.4445, 0.8075, 0.4857], ["B", 0.9668, 0.7342, 0.7909], ["B", 0.3355, 0.0103, 0.9271], ["O", 0.7296, 0.601, 0.5374], ["B", 0.1713, 0.5023, 0.6255], ["O", 0.0066, 0.5017, 0.9684], ["O", 0.3241, 0.128, 0.9214], ["O", 0.4986, 0.7417, 0.4255], ["O", 0.8264, 0.4475, 0.5673], ["P", 0.3797, 0.2846, 0.8286], ["B", 0.9299, 0.4111, 0.967], ["B", 0.1923, 0.1425, 0.6487], ["O", 0.2009, 0.5627, 0.8295], ["O", 0.3825, 0.376, 0.4267], ["O", 0.0108, 0.632, 0.7027], ["O", 0.0715, 0.6217, 0.5584], ["O", 0.9856, 0.7456, 0.6044], ["B", 0.7172, 0.1685, 0.813], ["O", 0.6445, 0.7872, 0.5438], ["O", 0.3371, 0.5057, 0.8749], ["B", 0.2743, 0.4869, 0.8441], ["O", 0.8209, 0.5377, 0.719], ["B", 0.5562, 0.4321, 0.8326], ["B", 0.0859, 0.5996, 0.4575], ["O", 0.2549, 0.472, 0.9507], ["O", 0.2942, 0.385, 0.8226], ["O", 0.1246, 0.1241, 0.9817]]}, "structure_after_r2scan": {"lattice_angstrom": [[11.592, 0.0, 0.0], [0.0, 11.592, 0.0], [0.0, 0.0, 35.897]], "sites_fractional": [["Ge", 0.985, 0.9671, 0.4039], ["Ge", 0.2784, 0.2787, 0.4037], ["Ge", 0.9539, 0.4458, 0.408], ["Ge", 0.2343, 0.7565, 0.4054], ["Ge", 0.5518, 0.0328, 0.4063], ["Ge", 0.7398, 0.2524, 0.399], ["Ge", 0.4814, 0.476, 0.4032], ["Ge", 0.7715, 0.7826, 0.4052], ["Ge", 0.1191, 0.373, 0.3679], ["Sn", 0.383, 0.1195, 0.3664], ["Ge", 0.1172, 0.8665, 0.3623], ["Sn", 0.3707, 0.6296, 0.3664], ["Ge", 0.6144, 0.3719, 0.3613], ["Sn", 0.8826, 0.124, 0.3646], ["Ge", 0.6377, 0.888, 0.3637], ["Sn", 0.8718, 0.617, 0.3678], ["Ge", 0.0097, 0.2538, 0.3229], ["Ge", 0.2443, 0.9947, 0.3242], ["Ge", 0.9978, 0.7447, 0.3225], ["Ge", 0.2425, 0.4977, 0.3242], ["Ge", 0.499, 0.2486, 0.3209], ["Ge", 0.7529, 0.0004, 0.321], ["Ge", 0.5068, 0.758, 0.3248], ["Ge", 0.7418, 0.4965, 0.3231], ["Ge", 0.125, 0.125, 0.2839], ["Ge", 0.375, 0.375, 0.2839], ["Ge", 0.125, 0.625, 0.2839], ["Ge", 0.375, 0.875, 0.2839], ["Ge", 0.625, 0.125, 0.2839], ["Ge", 0.875, 0.375, 0.2839], ["Ge", 0.625, 0.625, 0.2839], ["Ge", 0.875, 0.875, 0.2839], ["Ge", 0.0041, 0.9959, 0.2449], ["Ge", 0.2459, 0.2541, 0.2449], ["Ge", 0.0041, 0.4959, 0.2449], ["Ge", 0.2459, 0.7541, 0.2449], ["Ge", 0.5041, 0.9959, 0.2449], ["Ge", 0.7459, 0.2541, 0.2449], ["Ge", 0.5041, 0.4959, 0.2449], ["Ge", 0.7459, 0.7541, 0.2449], ["Ge", 0.125, 0.375, 0.2032], ["Sn", 0.375, 0.125, 0.2032], ["Ge", 0.125, 0.875, 0.2032], ["Sn", 0.375, 0.625, 0.2032], ["Ge", 0.625, 0.375, 0.2032], ["Sn", 0.875, 0.125, 0.2032], ["Ge", 0.625, 0.875, 0.2032], ["Sn", 0.875, 0.625, 0.2032], ["Ge", 0.0041, 0.2541, 0.1615], ["Ge", 0.2459, 0.9959, 0.1615], ["Ge", 0.0041, 0.7541, 0.1615], ["Ge", 0.2459, 0.4959, 0.1615], ["Ge", 0.5041, 0.2541, 0.1615], ["Ge", 0.7459, 0.9959, 0.1615], ["Ge", 0.5041, 0.7541, 0.1615], ["Ge", 0.7459, 0.4959, 0.1615], ["Ge", 0.125, 0.125, 0.1224], ["Ge", 0.375, 0.375, 0.1224], ["Ge", 0.125, 0.625, 0.1224], ["Ge", 0.375, 0.875, 0.1224], ["Ge", 0.625, 0.125, 0.1224], ["Ge", 0.875, 0.375, 0.1224], ["Ge", 0.625, 0.625, 0.1224], ["Ge", 0.875, 0.875, 0.1224], ["Ge", 0.0007, 0.9972, 0.0827], ["Ge", 0.253, 0.2525, 0.0826], ["Ge", 0.0015, 0.4961, 0.0836], ["Ge", 0.2543, 0.7515, 0.0809], ["Ge", 0.5027, 0.9915, 0.0832], ["Ge", 0.7453, 0.2556, 0.0839], ["Ge", 0.4951, 0.5036, 0.0841], ["Ge", 0.7491, 0.7536, 0.0842], ["Ge", 0.1219, 0.3709, 0.0433], ["Sn", 0.3837, 0.1248, 0.0389], ["Ge", 0.1298, 0.8821, 0.0418], ["Sn", 0.345, 0.5917, 0.0366], ["Ge", 0.6257, 0.3849, 0.0462], ["Sn", 0.8634, 0.1218, 0.0408], ["Ge", 0.6125, 0.8561, 0.0437], ["Sn", 0.8842, 0.6354, 0.0408], ["Ge", 0.0222, 0.226, 0.0032], ["Ge", 0.2227, 0.0265, 0.9996], ["Ge", 0.0335, 0.747, 1.0], ["Ge", 0.1498, 0.5043, 0.9901], ["Ge", 0.5058, 0.2759, 0.0025], ["Ge", 0.7271, 0.9827, 0.0047], ["Ge", 0.5213, 0.6966, 0.0058], ["Ge", 0.7347, 0.5136, 0.0056], ["B", 0.0146, 0.2391, 0.7717], ["O", 0.2838, 0.9666, 0.4975], ["O", 0.2203, 0.2151, 0.6672], ["B", 0.3942, 0.8994, 0.7139], ["O", 0.9485, 0.3185, 0.7885], ["O", 0.2835, 0.9378, 0.7202], ["O", 0.6247, 0.4943, 0.7433], ["O", 0.3814, 0.7608, 0.6595], ["O", 0.7577, 0.3309, 0.8098], ["O", 0.466, 0.7575, 0.9627], ["O", 0.9487, 0.7955, 0.758], ["O", 0.8301, 0.3621, 0.4217], ["B", 0.7186, 0.8569, 0.9102], ["O", 0.7863, 0.9222, 0.6052], ["O", 0.4695, 0.3593, 0.8225], ["O", 0.3382, 0.2399, 0.862], ["O", 0.4396, 0.812, 0.7345], ["O", 0.2859, 0.9751, 0.9557], ["B", 0.0128, 0.7784, 0.7275], ["O", 0.9023, 0.0728, 0.6285], ["B", 0.8354, 0.832, 0.5866], ["B", 0.8699, 0.6456, 0.7061], ["O", 0.8072, 0.4287, 0.9705], ["O", 0.76, 0.6144, 0.6281], ["O", 0.3226, 0.862, 0.426], ["O", 0.7829, 0.7856, 0.5565], ["B", 0.6252, 0.1378, 0.9458], ["O", 0.8305, 0.871, 0.9196], ["O", 0.9647, 0.2992, 0.963], ["P", 0.8223, 0.3659, 0.6674], ["B", 0.6195, 0.8996, 0.8453], ["B", 0.4678, 0.8114, 0.5623], ["O", 0.0381, 0.6249, 0.6205], ["O", 0.3869, 0.3611, 0.9853], ["B", 0.6736, 0.7479, 0.547], ["B", 0.572, 0.5524, 0.7714], ["O", 0.5015, 0.9093, 0.8446], ["O", 0.0469, 0.6533, 0.4936], ["B", 0.072, 0.6456, 0.8358], ["B", 0.9735, 0.5008, 0.8733], ["O", 0.4139, 0.9365, 0.6275], ["B", 0.5281, 0.781, 0.9326], ["B", 0.3625, 0.8828, 0.5076], ["O", 0.6732, 0.901, 0.8111], ["B", 0.7352, 0.4741, 0.731], ["B", 0.4348, 0.8445, 0.4441], ["B", 0.3372, 0.5295, 0.6137], ["O", 0.9373, 0.4288, 0.6754], ["O", 0.1702, 0.1216, 0.6102], ["O", 0.8363, 0.8887, 0.9865], ["O", 0.9358, 0.269, 0.8783], ["O", 0.5843, 0.5205, 0.8082], ["O", 0.9855, 0.6085, 0.8586], ["P", 0.1106, 0.1418, 0.4567], ["B", 0.4554, 0.6965, 0.7347], ["O", 0.3866, 0.5562, 0.6468], ["O", 0.2284, 0.5644, 0.6045], ["B", 0.755, 0.0694, 0.7648], ["O", 0.8232, 0.4349, 0.7548], ["O", 0.7328, 0.3975, 0.6958], ["B", 0.2423, 0.2003, 0.8844], ["O", 0.3776, 0.8623, 0.5459], ["O", 0.2498, 0.073, 0.5525], ["O", 0.7712, 0.9735, 0.6683], ["O", 0.0163, 0.2253, 0.4524], ["O", 0.8595, 0.5861, 0.514], ["O", 0.5038, 0.5037, 0.8688], ["O", 0.1281, 0.2346, 0.7822], ["O", 0.1063, 0.3486, 0.7032], ["O", 0.6558, 0.0405, 0.9642], ["O", 0.7366, 0.0459, 0.7279], ["B", 0.7703, 0.5736, 0.5372], ["B", 0.046, 0.309, 0.8769], ["O", 0.5708, 0.5539, 0.4357], ["O", 0.6436, 0.8033, 0.9338], ["O", 0.4702, 0.121, 0.6491], ["B", 0.2332, 0.2382, 0.7669], ["O", 0.6873, 0.894, 0.8754], ["O", 0.2299, 0.1851, 0.4421], ["O", 0.6729, 0.1734, 0.8443], ["O", 0.829, 0.9987, 0.7846], ["O", 0.5524, 0.3504, 0.5534], ["O", 0.6281, 0.6037, 0.9847], ["O", 0.1098, 0.0185, 0.7388], ["B", 0.8203, 0.9875, 0.6341], ["O", 0.0101, 0.5115, 0.4492], ["O", 0.6912, 0.7193, 0.4426], ["B", 0.058, 0.4098, 0.6745], ["O", 0.1524, 0.6577, 0.9875], ["B", 0.7891, 0.9078, 0.8053], ["O", 0.0499, 0.7295, 0.8098], ["O", 0.4207, 0.6241, 0.7065], ["B", 0.8819, 0.8513, 0.9538], ["B", 0.812, 0.0093, 0.702], ["O", 0.9834, 0.7926, 0.9548], ["O", 0.3945, 0.4586, 0.589], ["O", 0.8815, 0.8736, 0.4258], ["O", 0.6406, 0.1335, 0.907], ["O", 0.7041, 0.1632, 0.7793], ["O", 0.5034, 0.2997, 0.6216], ["B", 0.1951, 0.2706, 0.6999], ["O", 0.8392, 0.2338, 0.6648], ["B", 0.582, 0.6736, 0.4358], ["O", 0.9666, 0.1631, 0.7466], ["O", 0.4299, 0.4491, 0.9273], ["O", 0.1169, 0.8207, 0.7186], ["O", 0.3025, 0.8268, 0.8549], ["B", 0.6849, 0.2052, 0.8818], ["O", 0.1365, 0.2351, 0.8744], ["O", 0.5048, 0.9505, 0.4441], ["O", 0.3884, 0.9799, 0.898], ["B", 0.0017, 0.0595, 0.7321], ["B", 0.171, 0.9237, 0.7264], ["B", 0.9918, 0.6868, 0.5907], ["B", 0.4114, 0.491, 0.8933], ["B", 0.8381, 0.361, 0.7834], ["O", 0.506, 0.6479, 0.7653], ["O", 0.0671, 0.4262, 0.8744], ["O", 0.3613, 0.1809, 0.5949], ["B", 0.4128, 0.8174, 0.6272], ["O", 0.5736, 0.2329, 0.9597], ["B", 0.3509, 0.4234, 0.9558], ["B", 0.9699, 0.6273, 0.5199], ["P", 0.512, 0.391, 0.589], ["O", 0.1417, 0.1155, 0.4995], ["O", 0.8671, 0.8263, 0.817], ["O", 0.7842, 0.3953, 0.6269], ["O", 0.1261, 0.4639, 0.65], ["O", 0.3273, 0.2377, 0.7916], ["B", 0.227, 0.0503, 0.5156], ["O", 0.8668, 0.4624, 0.883], ["O", 0.7382, 0.3068, 0.8904], ["B", 0.4418, 0.1957, 0.6214], ["B", 0.2627, 0.1223, 0.5852], ["O", 0.4612, 0.9661, 0.6914], ["B", 0.8457, 0.3456, 0.8844], ["O", 0.1323, 0.676, 0.434], ["O", 0.4704, 0.7786, 0.898], ["O", 0.5975, 0.4847, 0.6086], ["O", 0.6464, 0.1477, 0.4231], ["O", 0.9306, 0.0039, 0.7075], ["O", 0.4469, 0.7582, 0.597], ["B", 0.3953, 0.648, 0.6702], ["B", 0.9261, 0.1729, 0.6447], ["O", 0.0831, 0.0189, 0.4405], ["B", 0.446, 0.0077, 0.6562], ["O", 0.2595, 0.2437, 0.7304], ["P", 0.73, 0.5106, 0.6073], ["P", 0.4059, 0.8687, 0.8736], ["O", 0.0308, 0.2242, 0.6453], ["O", 0.4191, 0.8165, 0.484], ["B", 0.9562, 0.7849, 0.7967], ["B", 0.3097, 0.0263, 0.9235], ["O", 0.6691, 0.6343, 0.5361], ["B", 0.1283, 0.5533, 0.6239], ["O", 0.0013, 0.4991, 0.9722], ["O", 0.2639, 0.1319, 0.9131], ["O", 0.4909, 0.7421, 0.4268], ["O", 0.7803, 0.4945, 0.5679], ["P", 0.3463, 0.3127, 0.8264], ["B", 0.9245, 0.4105, 0.969], ["B", 0.1435, 0.185, 0.6398], ["O", 0.1767, 0.5942, 0.8334], ["O", 0.3789, 0.3778, 0.4248], ["O", 0.9628, 0.703, 0.7002], ["O", 0.0032, 0.643, 0.5567], ["O", 0.9371, 0.7879, 0.6], ["B", 0.7121, 0.2218, 0.8126], ["O", 0.5787, 0.8135, 0.55], ["O", 0.3037, 0.5187, 0.8798], ["B", 0.2413, 0.5111, 0.8487], ["O", 0.7811, 0.5926, 0.7144], ["B", 0.5216, 0.4669, 0.8342], ["B", 0.064, 0.6137, 0.4569], ["O", 0.2399, 0.4597, 0.952], ["O", 0.2592, 0.4126, 0.8246], ["O", 0.1198, 0.1271, 0.9819]]}, "definitions": "The barrier for holes is the channel's valence edge less the insulator's, and that for electrons is the insulator's conduction edge less the channel's. By our own rule, the glass's valence edge passes over one filled level for every 20 anions, which in oxides usually puts it 0.2 to 0.7 eV under the highest, and with nitrogen can put it further. Its conduction edge passes over up to as many empty levels that are spread over fewer than ten atoms.", "notes_on_the_results": {"caveats": ["The channel has next to no gap in this calculation, and any that the real one has would lower the barrier for electrons."]}, "run_times": ["r²SCAN and HSE06 on the channel's crystal in our DFT code (8 atoms): 55 s on 16 vCPUs (Intel Xeon).", "melt, quench and vibrations of the glass with PET-MAD, 6 runs (130 atoms): 2,866 to 3,003 s each on 4 vCPUs (AMD EPYC).", "r²SCAN relaxation of the glass in our DFT code, with no result: 2,467 s on 16 vCPUs (Intel Xeon).", "r²SCAN relaxation of the glass in our DFT code, 5 runs (130 atoms): 525 to 730 s each on 16 vCPUs (AMD EPYC, Intel Xeon).", "levels of the glass in our DFT code, once with HSE06 and twice with dielectric-dependent PBE0, 5 runs (130 atoms): 299 to 601 s each on 16 vCPUs (AMD EPYC, Intel Xeon).", "melt and quench of the insulator on the channel with PET-MAD, 10 runs (265 atoms): 788 to 1,623 s each on 16 vCPUs (AMD EPYC, Intel Xeon).", "r²SCAN relaxation of the stack in our DFT code, 10 runs (265 atoms): 367 to 984 s each on 16 vCPUs (AMD EPYC, Intel Xeon)."]}